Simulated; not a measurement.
{"formula": "TiSn9O20", "space_group": "C2/m", "property": "infrared spectrum", "method": {"name": "r²SCAN, from the harmonic vibrations at Γ and the Born charges", "program": "dft", "known_error": "In our tests of r²SCAN on 200 measured infrared and Raman lines of 41 crystals, half of the frequencies were within 1.6% and nine in ten within 7%, soft ones worst, but no intensity was compared with a measurement."}, "notes": ["By symmetry, the optical modes are 25Ag + 17Bg, seen in Raman spectra alone; and 17Au + 28Bu, seen in infrared spectra alone.", "Only a few kinds of bond are examined in naming a mode's motion, so it may also stretch others.", "The lines are at their harmonic, transverse frequencies. Stability away from Γ wasn't calculated. Intensities are areas, averaged over directions and for a mole of the formula as it's written. A relative one has the largest as 100, and is null where symmetry forbids the line. Brackets give the direction of the field that is absorbed. Only the main shares of the kinetic energy are given.", "The values leave out spin–orbit coupling.", "The remaining notes are on the crystal's structure and ground state.", "The gap in r²SCAN is typically 20 to 30% too narrow, by our tests."], "structure": {"cell": {"a": 14.379, "b": 6.705, "c": 7.425, "beta": 92.48}, "sites": [["Ti", "2a", 0, 0, 0], ["Sn", "2c", 0, 0, 0.5], ["Sn", "4i", 0.1976, 0, 0.1988], ["Sn", "4i", 0.1994, 0, 0.7015], ["Sn", "4i", 0.3992, 0, 0.4013], ["Sn", "4i", 0.4012, 0, 0.9022], ["O", "4g", 0, 0.2987, 0], ["O", "4i", 0.0565, 0, 0.2469], ["O", "4i", 0.1329, 0, 0.9428], ["O", "4i", 0.2599, 0, 0.4554], ["O", "4i", 0.338, 0, 0.1451], ["O", "4i", 0.4618, 0, 0.6567], ["O", "8j", 0.1009, 0.1946, 0.5952], ["O", "8j", 0.1999, 0.3056, 0.1976]], "relaxed_in": "r²SCAN", "starting_structure": "a calculated one from the Materials Project"}, "values": {"infrared_active_lines": 45, "strongest_line_cm-1": 411, "its_intensity_km_per_mol": 5491, "total_intensity_km_per_mol": 26808, "highest_polar_longitudinal_frequency_cm-1": 755, "lines": [{"frequency_cm-1": 94, "symmetry": "Bg", "relative_intensity": null, "raman_active": true, "kinetic_energy": "Sn 92%"}, {"frequency_cm-1": 97, "symmetry": "Au (∥ b)", "relative_intensity": 0, "raman_active": false, "kinetic_energy": "Sn 84%"}, {"frequency_cm-1": 111, "symmetry": "Ag", "relative_intensity": null, "raman_active": true, "kinetic_energy": "Sn 93%"}, {"frequency_cm-1": 114, "symmetry": "Bu (⊥ b)", "relative_intensity": 0, "raman_active": false, "kinetic_energy": "Sn 83%"}, {"frequency_cm-1": 119, "symmetry": "Bg", "relative_intensity": null, "raman_active": true, "kinetic_energy": "Sn 90%"}, {"frequency_cm-1": 120, "symmetry": "Au (∥ b)", "relative_intensity": 0, "raman_active": false, "kinetic_energy": "Sn 86%"}, {"frequency_cm-1": 123, "symmetry": "Bg", "relative_intensity": null, "raman_active": true, "kinetic_energy": "O 99%"}, {"frequency_cm-1": 131, "symmetry": "Bu (⊥ b)", "relative_intensity": 0, "raman_active": false, "kinetic_energy": "Sn 77%, Ti 17%"}, {"frequency_cm-1": 135, "symmetry": "Ag", "relative_intensity": null, "raman_active": true, "kinetic_energy": "Sn 93%"}, {"frequency_cm-1": 149, "symmetry": "Bu (⊥ b)", "relative_intensity": 0, "raman_active": false, "kinetic_energy": "Sn 88%"}, {"frequency_cm-1": 159, "symmetry": "Bu (⊥ b)", "relative_intensity": 0, "raman_active": false, "kinetic_energy": "Sn 88%"}, {"frequency_cm-1": 164, "symmetry": "Ag", "relative_intensity": null, "raman_active": true, "kinetic_energy": "Sn 95%"}, {"frequency_cm-1": 180, "symmetry": "Ag", "relative_intensity": null, "raman_active": true, "kinetic_energy": "Sn 77%, O 23%"}, {"frequency_cm-1": 192, "symmetry": "Bu (⊥ b)", "relative_intensity": 0, "raman_active": false, "kinetic_energy": "Sn 70%, O 22%"}, {"frequency_cm-1": 202, "symmetry": "Au (∥ b)", "relative_intensity": 0, "raman_active": false, "kinetic_energy": "O 56%, Sn 44%"}, {"frequency_cm-1": 203, "symmetry": "Bg", "relative_intensity": null, "raman_active": true, "kinetic_energy": "Sn 63%, O 37%"}, {"frequency_cm-1": 205, "symmetry": "Bg", "relative_intensity": null, "raman_active": true, "kinetic_energy": "Sn 65%, O 35%"}, {"frequency_cm-1": 205, "symmetry": "Ag", "relative_intensity": null, "raman_active": true, "kinetic_energy": "Sn 90%"}, {"frequency_cm-1": 212, "symmetry": "Bu (⊥ b)", "relative_intensity": 0, "raman_active": false, "kinetic_energy": "Sn 64%, O 24%"}, {"frequency_cm-1": 212, "symmetry": "Au (∥ b)", "relative_intensity": 13, "raman_active": false, "kinetic_energy": "Sn 38%, Ti 32%, O 30%"}, {"frequency_cm-1": 217, "symmetry": "Ag", "relative_intensity": null, "raman_active": true, "kinetic_energy": "Sn 67%, O 33%"}, {"frequency_cm-1": 228, "symmetry": "Bu (⊥ b)", "relative_intensity": 1, "raman_active": false, "kinetic_energy": "Sn 60%, O 28%"}, {"frequency_cm-1": 237, "symmetry": "Bg", "relative_intensity": null, "raman_active": true, "kinetic_energy": "O 95%"}, {"frequency_cm-1": 242, "symmetry": "Au (∥ b)", "relative_intensity": 10, "raman_active": false, "kinetic_energy": "O 91%"}, {"frequency_cm-1": 243, "symmetry": "Bu (⊥ b)", "relative_intensity": 51, "raman_active": false, "kinetic_energy": "O 83%"}, {"frequency_cm-1": 243, "symmetry": "Au (∥ b)", "relative_intensity": 34, "raman_active": false, "kinetic_energy": "O 89%"}, {"frequency_cm-1": 251, "symmetry": "Au (∥ b)", "relative_intensity": 0, "raman_active": false, "kinetic_energy": "O 95%"}, {"frequency_cm-1": 255, "symmetry": "Bg", "relative_intensity": null, "raman_active": true, "kinetic_energy": "O 88%"}, {"frequency_cm-1": 256, "symmetry": "Au (∥ b)", "relative_intensity": 7, "raman_active": false, "kinetic_energy": "O 75%, Sn 16%"}, {"frequency_cm-1": 259, "symmetry": "Bu (⊥ b)", "relative_intensity": 6, "raman_active": false, "kinetic_energy": "O 87%"}, {"frequency_cm-1": 261, "symmetry": "Ag", "relative_intensity": null, "raman_active": true, "kinetic_energy": "O 93%"}, {"frequency_cm-1": 266, "symmetry": "Bg", "relative_intensity": null, "raman_active": true, "kinetic_energy": "O 96%"}, {"frequency_cm-1": 267, "symmetry": "Au (∥ b)", "relative_intensity": 0, "raman_active": false, "kinetic_energy": "O 96%"}, {"frequency_cm-1": 279, "symmetry": "Bg", "relative_intensity": null, "raman_active": true, "kinetic_energy": "O 92%"}, {"frequency_cm-1": 288, "symmetry": "Bu (⊥ b)", "relative_intensity": 2, "raman_active": false, "kinetic_energy": "Sn 81%, O 18%"}, {"frequency_cm-1": 290, "symmetry": "Au (∥ b)", "relative_intensity": 16, "raman_active": false, "kinetic_energy": "Sn 72%, Ti 19%"}, {"frequency_cm-1": 290, "symmetry": "Ag", "relative_intensity": null, "raman_active": true, "kinetic_energy": "Sn 90%"}, {"frequency_cm-1": 298, "symmetry": "Bu (⊥ b)", "relative_intensity": 3, "raman_active": false, "kinetic_energy": "Sn 76%"}, {"frequency_cm-1": 306, "symmetry": "Au (∥ b)", "relative_intensity": 0, "raman_active": false, "kinetic_energy": "O 91%"}, {"frequency_cm-1": 309, "symmetry": "Ag", "relative_intensity": null, "raman_active": true, "kinetic_energy": "Sn 96%"}, {"frequency_cm-1": 312, "symmetry": "Bg", "relative_intensity": null, "raman_active": true, "kinetic_energy": "O 93%"}, {"frequency_cm-1": 316, "symmetry": "Ag", "relative_intensity": null, "raman_active": true, "kinetic_energy": "O 55%, Sn 45%"}, {"frequency_cm-1": 334, "symmetry": "Au (∥ b)", "relative_intensity": 3, "raman_active": false, "kinetic_energy": "O 59%, Sn 28%"}, {"frequency_cm-1": 338, "symmetry": "Bg", "relative_intensity": null, "raman_active": true, "kinetic_energy": "O 61%, Sn 39%"}, {"frequency_cm-1": 342, "symmetry": "Bu (⊥ b)", "relative_intensity": 2, "raman_active": false, "kinetic_energy": "O 38%, Ti 32%, Sn 30%"}, {"frequency_cm-1": 362, "symmetry": "Bu (⊥ b)", "relative_intensity": 0, "raman_active": false, "kinetic_energy": "Ti 50%, Sn 35%"}, {"frequency_cm-1": 382, "symmetry": "Bg", "relative_intensity": null, "raman_active": true, "kinetic_energy": "O 100%"}, {"frequency_cm-1": 411, "symmetry": "Bu (⊥ b)", "relative_intensity": 100, "raman_active": false, "kinetic_energy": "O 82%"}, {"frequency_cm-1": 430, "symmetry": "Bu (⊥ b)", "relative_intensity": 37, "raman_active": false, "kinetic_energy": "O 91%", "motion": "stretches Ti–O and Sn–O"}, {"frequency_cm-1": 439, "symmetry": "Ag", "relative_intensity": null, "raman_active": true, "kinetic_energy": "O 100%"}, {"frequency_cm-1": 467, "symmetry": "Au (∥ b)", "relative_intensity": 9, "raman_active": false, "kinetic_energy": "O 89%", "motion": "stretches Sn–O"}, {"frequency_cm-1": 470, "symmetry": "Bg", "relative_intensity": null, "raman_active": true, "kinetic_energy": "O 100%", "motion": "stretches Sn–O"}, {"frequency_cm-1": 487, "symmetry": "Bu (⊥ b)", "relative_intensity": 33, "raman_active": false, "kinetic_energy": "O 90%", "motion": "stretches Sn–O"}, {"frequency_cm-1": 490, "symmetry": "Ag", "relative_intensity": null, "raman_active": true, "kinetic_energy": "O 98%", "motion": "stretches Sn–O"}, {"frequency_cm-1": 495, "symmetry": "Ag", "relative_intensity": null, "raman_active": true, "kinetic_energy": "O 97%", "motion": "stretches Sn–O"}, {"frequency_cm-1": 501, "symmetry": "Ag", "relative_intensity": null, "raman_active": true, "kinetic_energy": "O 92%", "motion": "stretches Sn–O"}, {"frequency_cm-1": 504, "symmetry": "Bu (⊥ b)", "relative_intensity": 2, "raman_active": false, "kinetic_energy": "O 91%", "motion": "stretches Sn–O"}, {"frequency_cm-1": 508, "symmetry": "Bu (⊥ b)", "relative_intensity": 0, "raman_active": false, "kinetic_energy": "O 93%", "motion": "stretches Sn–O"}, {"frequency_cm-1": 519, "symmetry": "Bg", "relative_intensity": null, "raman_active": true, "kinetic_energy": "O 99%", "motion": "stretches Sn–O"}, {"frequency_cm-1": 521, "symmetry": "Au (∥ b)", "relative_intensity": 0, "raman_active": false, "kinetic_energy": "O 99%", "motion": "stretches Sn–O"}, {"frequency_cm-1": 526, "symmetry": "Ag", "relative_intensity": null, "raman_active": true, "kinetic_energy": "O 95%", "motion": "stretches Sn–O"}, {"frequency_cm-1": 531, "symmetry": "Bu (⊥ b)", "relative_intensity": 0, "raman_active": false, "kinetic_energy": "O 96%", "motion": "stretches Sn–O"}, {"frequency_cm-1": 536, "symmetry": "Ag", "relative_intensity": null, "raman_active": true, "kinetic_energy": "O 95%", "motion": "stretches Sn–O"}, {"frequency_cm-1": 553, "symmetry": "Bg", "relative_intensity": null, "raman_active": true, "kinetic_energy": "O 97%", "motion": "stretches Sn–O"}, {"frequency_cm-1": 559, "symmetry": "Bu (⊥ b)", "relative_intensity": 6, "raman_active": false, "kinetic_energy": "O 92%", "motion": "stretches Sn–O"}, {"frequency_cm-1": 561, "symmetry": "Au (∥ b)", "relative_intensity": 0, "raman_active": false, "kinetic_energy": "O 97%", "motion": "stretches Sn–O"}, {"frequency_cm-1": 568, "symmetry": "Bu (⊥ b)", "relative_intensity": 38, "raman_active": false, "kinetic_energy": "O 92%", "motion": "stretches Sn–O"}, {"frequency_cm-1": 580, "symmetry": "Ag", "relative_intensity": null, "raman_active": true, "kinetic_energy": "O 98%", "motion": "stretches Sn–O"}, {"frequency_cm-1": 583, "symmetry": "Bu (⊥ b)", "relative_intensity": 0, "raman_active": false, "kinetic_energy": "O 98%", "motion": "stretches Sn–O"}, {"frequency_cm-1": 589, "symmetry": "Bg", "relative_intensity": null, "raman_active": true, "kinetic_energy": "O 95%", "motion": "stretches Sn–O"}, {"frequency_cm-1": 592, "symmetry": "Au (∥ b)", "relative_intensity": 18, "raman_active": false, "kinetic_energy": "O 94%", "motion": "stretches Sn–O"}, {"frequency_cm-1": 599, "symmetry": "Ag", "relative_intensity": null, "raman_active": true, "kinetic_energy": "O 94%", "motion": "stretches Sn–O"}, {"frequency_cm-1": 604, "symmetry": "Bg", "relative_intensity": null, "raman_active": true, "kinetic_energy": "O 94%", "motion": "stretches Sn–O"}, {"frequency_cm-1": 605, "symmetry": "Bu (⊥ b)", "relative_intensity": 37, "raman_active": false, "kinetic_energy": "O 93%", "motion": "stretches Sn–O"}, {"frequency_cm-1": 614, "symmetry": "Au (∥ b)", "relative_intensity": 52, "raman_active": false, "kinetic_energy": "O 93%", "motion": "stretches Sn–O"}, {"frequency_cm-1": 614, "symmetry": "Ag", "relative_intensity": null, "raman_active": true, "kinetic_energy": "O 99%", "motion": "stretches Sn–O"}, {"frequency_cm-1": 648, "symmetry": "Bu (⊥ b)", "relative_intensity": 0, "raman_active": false, "kinetic_energy": "O 95%", "motion": "stretches Sn–O"}, {"frequency_cm-1": 649, "symmetry": "Ag", "relative_intensity": null, "raman_active": true, "kinetic_energy": "O 96%", "motion": "stretches Sn–O"}, {"frequency_cm-1": 654, "symmetry": "Bu (⊥ b)", "relative_intensity": 0, "raman_active": false, "kinetic_energy": "O 96%", "motion": "stretches Sn–O"}, {"frequency_cm-1": 688, "symmetry": "Ag", "relative_intensity": null, "raman_active": true, "kinetic_energy": "O 98%", "motion": "stretches Sn–O"}, {"frequency_cm-1": 721, "symmetry": "Ag", "relative_intensity": null, "raman_active": true, "kinetic_energy": "O 97%", "motion": "stretches Sn–O"}, {"frequency_cm-1": 722, "symmetry": "Bu (⊥ b)", "relative_intensity": 0, "raman_active": false, "kinetic_energy": "O 98%", "motion": "stretches Sn–O"}, {"frequency_cm-1": 736, "symmetry": "Ag", "relative_intensity": null, "raman_active": true, "kinetic_energy": "O 99%", "motion": "stretches Sn–O"}, {"frequency_cm-1": 738, "symmetry": "Bu (⊥ b)", "relative_intensity": 0, "raman_active": false, "kinetic_energy": "O 98%", "motion": "stretches Sn–O"}, {"frequency_cm-1": 745, "symmetry": "Ag", "relative_intensity": null, "raman_active": true, "kinetic_energy": "O 99%", "motion": "stretches Sn–O"}, {"frequency_cm-1": 749, "symmetry": "Bu (⊥ b)", "relative_intensity": 0, "raman_active": false, "kinetic_energy": "O 98%", "motion": "stretches Sn–O"}, {"frequency_cm-1": 769, "symmetry": "Ag", "relative_intensity": null, "raman_active": true, "kinetic_energy": "O 100%", "motion": "stretches Sn–O"}]}, "ground_state": {"method": "r²SCAN", "program": "dft", "energy_above_hull_meV_per_atom": 11, "magnetic_order": "none"}, "notes_on_the_results": {"notes": ["The Born charges, as means over directions and each element's atoms, are 5.77 for Ti, 4.34 for Sn and −2.24 for O. A line's dipole needn't follow from the mean Born charges, since their principal values run from 3.40 to 5.19 for Sn and from −4.05 to −1.29 for O."]}, "run_times": {"this_property": ["r²SCAN DFPT Γ-point phonons, permittivity and Born charges with their ground state (30 atoms, 48 k-points, further k-points of its own for the field's response): 3.4 min on 16 vCPUs (AMD EPYC)."]}}